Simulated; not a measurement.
{"formula": "HfZrGe2Sb2", "space_group": "P4mm", "property": "electric field gradients and quadrupole couplings", "method": {"name": "r²SCAN", "program": "dft", "known_error": "In our tests on 74 crystals, 83 quadrupole couplings of various elements lay typically 10% from the measured ones, and within 25% four times in five, though small ones can be far off."}, "notes": ["The gradients are for atoms at rest. Vzz is the tensor's principal value of largest size. A coupling is the size of eQVzz/h, for the isotope's tabulated quadrupole moment Q (Stone, IAEA, INDC(NDS)-0833, 2021). A site's number counts its element's sites in the structure's order.", "Spin–orbit coupling is left out, which can move the gradients at and beside Hf and Sb. In our tests it moved some heavy elements' by next to nothing, and Bi's in Bi₂Se₃ by over half."], "caution": "Some of these results are doubtful; see the notes after them.", "values": {"sites": {"Hf": {"Vzz_1e21_V_per_m2": -5.62, "asymmetry": 0.0, "isotope": "177Hf", "quadrupole_coupling_size_MHz": 458, "highest_NQR_line_MHz": 98.1}, "Zr": {"Vzz_1e21_V_per_m2": -1.31, "asymmetry": 0.0, "isotope": "91Zr", "quadrupole_coupling_size_MHz": 5.59, "highest_NQR_line_MHz": 1.68}, "Ge": {"Vzz_1e21_V_per_m2": -17.0, "asymmetry": 0.02, "isotope": "73Ge", "quadrupole_coupling_size_MHz": 80.7, "highest_NQR_line_MHz": 13.4}, "Sb1": {"Vzz_1e21_V_per_m2": 6.66, "asymmetry": 0.0, "Vzz_axis": "along c (towards a neighbouring Hf)", "isotope": "121Sb", "quadrupole_coupling_size_MHz": 87.4, "highest_NQR_line_MHz": 26.2}, "Sb2": {"Vzz_1e21_V_per_m2": 7.68, "asymmetry": 0.0, "Vzz_axis": "along c (towards a neighbouring Zr)", "isotope": "121Sb", "quadrupole_coupling_size_MHz": 101, "highest_NQR_line_MHz": 30.3}}}, "structure": {"cell": {"a": 3.811, "c": 8.649}, "sites": [["Hf", "1a", 0, 0, 0], ["Zr", "1b", 0.5, 0.5, 0.4979], ["Ge", "2c", 0.5, 0, 0.2473], ["Sb", "1a", 0, 0, 0.639], ["Sb", "1b", 0.5, 0.5, 0.8621]], "relaxed_in": "r²SCAN", "starting_structure": "a calculated one from the Open Quantum Materials Database"}, "ground_state": {"method": "r²SCAN", "program": "dft", "energy_above_hull_meV_per_atom": 1, "magnetic_order": "none"}, "notes_on_the_results": {"notes": ["By Löwdin's projections, Sb1's p orbital along the axis of Vzz holds 1.13 electrons, and the two across it 1.17 each on average; Sb2's p orbital along the axis of Vzz holds 1.12 electrons, and the two across it 1.17 each on average. These counts move charge from anions to cations, so they compare only between sites with like neighbours, and to about 0.03 electron. In our tests an imbalance of under 0.2 electron followed the gradient poorly.", "At Hf, Zr and Ge, a coarser mesh of k-points may change the gradient by up to a quarter, or by 0.04 × 10²¹ V/m² where it is small."]}, "run_times": {"this_property": ["r²SCAN single point with electric field gradients (6 atoms, 3,072 k-points): 15 s on 16 vCPUs (AMD EPYC).", "r²SCAN single point with electric field gradients (6 atoms, 1,440 k-points): 38 s on 4 vCPUs (AMD EPYC).", "r²SCAN single point (6 atoms, 648 k-points): 26 s on 4 vCPUs (AMD EPYC).", "Together these used 8.3 vCPU-minutes."]}}